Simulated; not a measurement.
{"material": "amorphous SiO₂/largely crystalline HfO₂ with an oxide layer of 75% Ti and 25% Ga", "family": "dipole layers between amorphous silica and largely crystalline hafnia", "design": {"dopant": "Ga", "codopant": "Ti", "share": 75}, "added_cations_1e14_per_cm2": {"Ga": 1.81, "Ti": 5.44}, "method": "Learned potentials made this structure. NEP89 quenched the two films, and PET-MAD relaxed them, and then, with every mass set to 25 u, melted the middle of the stack at 5000 K, held it at 3200 K for 4.5 ps, cooled it to 1400 K in 9 ps and then to 100 K, and relaxed it. r²SCAN at 500 eV (PAW, Γ point, dipole correction) then relaxed it for up to 12 steps, towards 0.12 eV/Å. Atoms tagged 0 stayed where the potentials put them, and those tagged 2 moved as one body. The undoped stacks' and crystalline oxides' values were calculated beforehand in the DFT code, with the same PAW files. A threshold shift is the vacuum step of a blank, which is the same stack with a layer of HfO₂, less this stack's.", "check_against_measurements": "This method missed its check: for six elements, differences between mean shifts were 0.32 V off, where 0.25 was allowed and predicting no change gives 0.44. That supports a large change's direction, and not its size. The other quantities are unchecked. No measured shift was compared for Ga. Measured with Ti alone, in other stacks: about +0.25 V for 1 nm of its oxide (Maeng et al., Applied Physics Letters 96, 082905, 2010).", "limits": "There is no silicon channel, gate metal or fixed charge, and the layer was put at the interface by hand. The potentials have no explicit long-range electrostatics. PET-MAD's energies favour large dipoles more than r²SCAN's do, so it probably exaggerates differences between layers. The slab's free faces can set its gap. The melt's height is fixed by an assumed volume for each oxide, which the added thickness mostly repeats.", "note": "This is one small glass. Its step scatters from glass to glass by 0.6 to 1.2 V, depending on the layer, so only the mean of many is a prediction. A state's shares are as the DFT code divides it among the atoms, and another division would give other shares.", "zero_of_the_shifts": "The blank only adds HfO₂ to HfO₂, which should shift nothing, yet its vacuum step lies 0.26 ± 0.05 V from that of the stack with no layer, for an unknown cause. So the zero of these shifts is unsure by about that much, and those from the blank were mostly more negative than the measured ones.", "threshold_shift_of_all_cells_V": {"mean": 0.003, "standard_error": 0.065, "cells": 126, "mean_from_the_stack_with_no_layer": 0.259}, "r2SCAN": {"vacuum_step_hafnia_less_silica_eV": -2.383, "slab_gap_eV": 2.862, "highest_filled_state_shares": {"Si": 0.04, "O": 0.96, "Hf": 0.0, "Ti": 0.0, "Ga": 0.0}, "lowest_empty_state_shares": {"Si": 0.0, "O": 0.18, "Hf": 0.04, "Ti": 0.78, "Ga": 0.0}, "threshold_shift_V": 1.136, "largest_force_left_eV_per_angstrom": 0.061, "dopants": {"Ga": {"effective_coordination_number": 4.41, "oxygen_bond_angstrom": 1.874, "share_of_its_oxygens_on_Si": 0.33, "share_of_its_oxygens_on_Hf": 0.56}, "Ti": {"effective_coordination_number": 4.32, "oxygen_bond_angstrom": 1.858, "share_of_its_oxygens_on_Si": 0.37, "share_of_its_oxygens_on_Hf": 0.59}}, "Si_O_Si_bridges": 40, "oxygens_on_one_Si": 16, "O_O_bonds": 0}, "structure_from_the_learned_potentials": {"cell_angstrom": [10.5, 10.5, 29.0], "elements": "Si O O O O O O Si O Si O O Si O Si Si O O O O O O O Si O Si Si Si O Si O O Si O Si O O O Si Si O O O O O O Si Si O O O O O O Si Si O O O O O Si Si O O O O Si O Si O Si Hf O O Hf O O Hf Hf Hf O O Hf O O Hf O O O O O O Hf Hf O O Hf O O O O O O O O Hf O O Hf O O Hf Hf O O Hf O O O O O O Hf O Hf O O O Hf O O O Hf Hf Hf Hf O O O O O Hf Hf Ti O Ti Ga O O O O O O O O Ga Ti O O O O O O Ti Ti Ti", "tags": "11101010101011101001100101010110001111101001011000011100110100110100000121111222111222112121221211121112111222122122121122212111121221212121222211111111111111111111111", "positions_angstrom": [[7.547, 4.821, 11.996], [2.756, 10.414, 10.773], [9.67, 5.308, 17.914], [4.388, 4.452, 6.176], [2.126, 8.204, 12.1], [7.135, 4.186, 6.109], [10.341, 2.749, 13.563], [8.097, 5.47, 6.484], [7.821, 3.546, 12.988], [2.338, 1.19, 5.92], [6.283, 1.3, 9.912], [5.652, 2.505, 7.553], [5.822, 7.744, 9.714], [7.134, 6.784, 9.822], [5.497, 10.009, 16.348], [0.326, 8.301, 8.545], [8.413, 10.484, 10.386], [5.387, 7.601, 8.154], [7.51, 8.94, 7.087], [6.735, 0.516, 12.367], [7.238, 5.479, 18.123], [2.685, 3.723, 7.888], [7.8, 0.941, 7.678], [0.917, 1.54, 13.655], [9.202, 10.196, 5.532], [8.964, 3.356, 14.172], [0.176, 9.542, 5.863], [3.392, 5.288, 14.229], [9.549, 5.746, 5.784], [2.272, 1.46, 10.82], [8.557, 8.617, 12.108], [5.148, 8.707, 5.892], [6.307, 1.23, 8.325], [0.181, 9.492, 7.477], [1.744, 9.176, 10.888], [3.445, 5.966, 12.732], [9.572, 8.261, 9.567], [4.651, 7.05, 10.609], [7.324, 5.296, 9.191], [5.132, 10.328, 6.148], [8.729, 5.823, 12.36], [1.743, 5.409, 5.948], [5.978, 4.854, 8.39], [1.974, 5.969, 14.806], [0.517, 6.892, 7.755], [3.416, 2.171, 9.844], [4.861, 6.534, 12.113], [0.481, 6.482, 6.181], [0.49, 7.967, 5.395], [2.345, 2.781, 5.463], [3.814, 0.568, 5.603], [6.113, 9.207, 10.328], [1.67, 8.449, 9.446], [1.312, 3.959, 16.646], [2.765, 4.144, 6.318], [6.256, 7.944, 6.823], [7.638, 4.33, 10.446], [6.024, 5.395, 12.249], [8.501, 5.274, 8.06], [4.093, 3.293, 16.646], [6.557, 0.323, 5.485], [7.849, 10.387, 6.416], [6.863, 0.082, 10.826], [0.292, 9.827, 11.222], [1.267, 0.123, 5.291], [1.093, 2.017, 9.768], [5.297, 0.058, 7.774], [2.272, 2.344, 8.634], [1.971, 1.234, 7.504], [5.749, 4.013, 6.999], [7.004, 6.656, 6.204], [9.323, 9.245, 10.86], [9.95, 2.162, 23.274], [7.129, 3.957, 20.079], [9.819, 2.317, 17.783], [0.51, 5.575, 19.599], [7.03, 0.378, 20.049], [3.552, 3.911, 23.701], [2.11, 7.41, 22.179], [4.701, 5.66, 23.267], [2.999, 4.182, 18.057], [8.968, 9.113, 18.545], [7.554, 7.207, 14.751], [9.948, 5.662, 23.283], [5.95, 5.66, 21.682], [5.992, 0.409, 23.648], [0.558, 2.148, 19.588], [9.749, 3.825, 19.876], [8.8, 7.413, 23.709], [2.138, 2.137, 18.202], [8.804, 0.418, 23.709], [1.771, 0.322, 20.006], [8.801, 3.91, 23.704], [4.699, 9.157, 23.273], [0.224, 9.174, 19.647], [0.7, 9.155, 21.697], [9.801, 7.2, 19.77], [0.29, 5.64, 16.113], [10.417, 7.692, 14.105], [0.743, 3.913, 23.647], [6.99, 7.544, 19.668], [3.239, 3.731, 14.103], [1.868, 3.999, 19.946], [3.228, 9.158, 21.885], [1.749, 5.977, 17.984], [4.166, 0.485, 16.461], [5.692, 5.696, 19.506], [8.479, 2.163, 21.885], [0.744, 0.412, 23.647], [7.365, 7.412, 22.176], [7.264, 2.344, 18.158], [3.552, 7.41, 23.7], [9.951, 9.161, 23.284], [8.582, 7.162, 18.179], [8.478, 9.164, 21.898], [3.224, 5.66, 21.884], [8.421, 0.528, 18.024], [0.707, 2.161, 21.692], [4.083, 8.952, 18.247], [4.488, 0.655, 19.392], [0.698, 5.665, 21.695], [3.231, 2.159, 21.89], [5.993, 3.917, 23.648], [5.804, 2.139, 19.611], [3.553, 0.408, 23.704], [5.659, 9.254, 19.557], [1.081, 0.263, 16.886], [8.174, 2.206, 14.988], [4.629, 3.793, 19.391], [7.366, 0.413, 22.181], [1.854, 7.247, 20.148], [8.477, 5.663, 21.894], [5.992, 7.406, 23.643], [0.094, 9.438, 15.632], [7.363, 3.913, 22.175], [2.804, 0.074, 18.122], [4.699, 2.16, 23.28], [9.8, 0.568, 19.646], [5.953, 2.166, 21.697], [4.51, 7.4, 20.04], [0.742, 7.412, 23.657], [5.953, 9.156, 21.69], [2.114, 3.91, 22.175], [2.115, 0.409, 22.176], [1.727, 7.652, 13.783], [1.651, 8.819, 18.272], [6.822, 1.319, 14.009], [0.886, 2.137, 16.637], [4.692, 5.804, 15.039], [1.879, 1.813, 14.989], [5.162, 8.467, 15.986], [2.071, 8.781, 15.025], [9.008, 10.386, 16.29], [1.887, 1.717, 12.365], [5.255, 2.116, 14.214], [6.462, 9.99, 17.704], [8.73, 7.327, 13.336], [8.357, 3.887, 18.591], [9.967, 7.502, 16.643], [6.463, 10.49, 15.149], [4.199, 5.923, 18.095], [0.211, 0.14, 14.006], [9.431, 4.646, 15.066], [5.277, 7.762, 13.101], [3.771, 2.357, 15.194], [3.106, 7.401, 18.742], [5.774, 7.288, 14.778]]}, "structure_after_r2SCAN": {"cell_angstrom": [10.5, 10.5, 29.0], "elements": "Si O O O O O O Si O Si O O Si O Si Si O O O O O O O Si O Si Si Si O Si O O Si O Si O O O Si Si O O O O O O Si Si O O O O O O Si Si O O O O O Si Si O O O O Si O Si O Si Hf O O Hf O O Hf Hf Hf O O Hf O O Hf O O O O O O Hf Hf O O Hf O O O O O O O O Hf O O Hf O O Hf Hf O O Hf O O O O O O Hf O Hf O O O Hf O O O Hf Hf Hf Hf O O O O O Hf Hf Ti O Ti Ga O O O O O O O O Ga Ti O O O O O O Ti Ti Ti", "tags": "11101010101011101001100101010110001111101001011000011100110100110100000121111222111222112121221211121112111222122122121122212111121221212121222211111111111111111111111", "positions_angstrom": [[7.633, 4.737, 11.974], [2.854, 10.349, 10.72], [9.84, 5.003, 17.93], [4.388, 4.452, 6.176], [2.224, 8.119, 12.036], [7.135, 4.186, 6.109], [10.458, 2.552, 13.442], [8.097, 5.47, 6.484], [7.96, 3.48, 12.971], [2.338, 1.19, 5.92], [6.323, 1.266, 9.918], [5.652, 2.505, 7.553], [5.85, 7.706, 9.707], [7.151, 6.739, 9.831], [5.682, 9.773, 16.366], [0.326, 8.301, 8.545], [8.483, 10.466, 10.441], [5.387, 7.601, 8.154], [7.51, 8.94, 7.087], [6.766, 0.402, 12.363], [7.408, 5.154, 18.15], [2.685, 3.723, 7.888], [7.8, 0.941, 7.678], [1.07, 1.391, 13.614], [9.202, 10.196, 5.532], [9.117, 3.183, 14.103], [0.176, 9.542, 5.863], [3.585, 5.141, 14.28], [9.549, 5.746, 5.784], [2.375, 1.396, 10.786], [8.7, 8.602, 12.193], [5.148, 8.707, 5.892], [6.307, 1.23, 8.325], [0.181, 9.492, 7.477], [1.822, 9.127, 10.854], [3.56, 5.958, 12.835], [9.605, 8.253, 9.604], [4.71, 7.016, 10.659], [7.336, 5.257, 9.188], [5.132, 10.328, 6.148], [8.802, 5.772, 12.278], [1.743, 5.409, 5.948], [5.978, 4.854, 8.39], [2.158, 5.748, 14.881], [0.517, 6.892, 7.755], [3.47, 2.138, 9.793], [4.986, 6.477, 12.142], [0.481, 6.482, 6.181], [0.49, 7.967, 5.395], [2.345, 2.781, 5.463], [3.814, 0.568, 5.603], [6.179, 9.164, 10.311], [1.697, 8.428, 9.41], [1.475, 3.667, 16.721], [2.765, 4.144, 6.318], [6.256, 7.944, 6.823], [7.665, 4.261, 10.42], [6.099, 5.29, 12.262], [8.501, 5.274, 8.06], [4.246, 3.072, 16.639], [6.557, 0.323, 5.485], [7.849, 10.387, 6.416], [6.914, 0.038, 10.802], [0.389, 9.802, 11.231], [1.267, 0.123, 5.291], [1.147, 1.982, 9.811], [5.297, 0.058, 7.774], [2.272, 2.344, 8.634], [1.971, 1.234, 7.504], [5.749, 4.013, 6.999], [7.004, 6.656, 6.204], [9.404, 9.231, 10.904], [10.078, 1.838, 23.302], [7.273, 3.639, 20.109], [10.02, 1.986, 17.799], [0.66, 5.264, 19.622], [7.183, 0.059, 20.095], [3.68, 3.586, 23.729], [2.238, 7.085, 22.207], [4.828, 5.335, 23.295], [3.165, 3.883, 18.096], [9.132, 8.794, 18.559], [7.772, 7.041, 14.779], [10.076, 5.337, 23.311], [6.078, 5.336, 21.71], [6.12, 0.085, 23.676], [0.732, 1.816, 19.605], [9.899, 3.503, 19.898], [8.928, 7.088, 23.738], [2.327, 1.825, 18.236], [8.932, 0.094, 23.737], [1.927, 0.007, 20.033], [8.929, 3.586, 23.732], [4.827, 8.832, 23.301], [0.392, 8.847, 19.661], [0.828, 8.83, 21.726], [9.95, 6.882, 19.77], [0.497, 5.361, 16.142], [10.611, 7.505, 14.054], [0.871, 3.588, 23.675], [7.13, 7.233, 19.652], [3.473, 3.589, 14.043], [2.01, 3.681, 19.978], [3.356, 8.834, 21.913], [1.923, 5.682, 18.034], [4.353, 0.226, 16.514], [5.857, 5.379, 19.521], [8.607, 1.838, 21.913], [0.872, 0.087, 23.675], [7.493, 7.087, 22.204], [7.454, 2.028, 18.196], [3.68, 7.085, 23.728], [10.079, 8.836, 23.312], [8.76, 6.858, 18.155], [8.606, 8.839, 21.926], [3.352, 5.336, 21.912], [8.615, 0.208, 18.021], [0.834, 1.836, 21.72], [4.263, 8.638, 18.288], [4.655, 0.346, 19.424], [0.826, 5.34, 21.724], [3.359, 1.834, 21.919], [6.121, 3.592, 23.676], [5.978, 1.816, 19.635], [3.68, 0.083, 23.732], [5.832, 8.945, 19.58], [1.337, -0.026, 16.825], [8.353, 2.006, 14.912], [4.792, 3.465, 19.407], [7.494, 0.088, 22.209], [1.979, 6.952, 20.18], [8.605, 5.338, 21.922], [6.12, 7.082, 23.671], [0.313, 9.193, 15.552], [7.491, 3.588, 22.204], [2.996, -0.226, 18.126], [4.827, 1.835, 23.308], [9.97, 0.242, 19.656], [6.081, 1.842, 21.725], [4.654, 7.077, 20.094], [0.87, 7.088, 23.685], [6.081, 8.831, 21.718], [2.242, 3.585, 22.203], [2.243, 0.084, 22.205], [1.927, 7.412, 13.68], [1.825, 8.519, 18.292], [6.976, 1.088, 14.029], [1.072, 1.841, 16.65], [4.912, 5.62, 15.054], [2.011, 1.689, 14.962], [5.342, 8.228, 16.027], [2.284, 8.533, 14.925], [9.233, 10.093, 16.296], [2.082, 1.608, 12.365], [5.444, 1.926, 14.287], [6.639, 9.733, 17.728], [8.897, 7.22, 13.316], [8.524, 3.578, 18.618], [10.171, 7.203, 16.65], [6.651, 10.245, 15.167], [4.373, 5.619, 18.138], [0.409, -0.023, 14.008], [9.65, 4.422, 15.03], [5.476, 7.665, 13.14], [3.913, 2.204, 15.155], [3.275, 7.101, 18.792], [5.991, 7.11, 14.787]]}, "run_times": ["melt and quench of 2 cells with the learned potential PET-MAD, 64 runs (167 atoms): 2,525 to 5,817 s each on 4 vCPUs (AMD EPYC, Intel Xeon).", "r²SCAN relaxation, 128 runs (167 atoms): 104 to 1,191 s each on 16 vCPUs (AMD EPYC, Intel Xeon).", "HSE06 single point, 4 runs (167 atoms): 773 to 1,158 s each on 16 vCPUs (Intel Xeon)."]}